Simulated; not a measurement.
{"formula": "Ca3YS4", "space_group": "Cmmm", "property": "orbital make-up of the electronic states", "method": {"name": "r²SCAN, with Löwdin's projections of the states", "program": "our DFT code", "known_error": "In our tests on 61 crystals, our DFT code and VASP agreed within 0.05 eV on a centre and 1 point on a share nine times in ten, but another choice of orbitals often changes a share by 10 to 60% of itself, and typically moves a centre by 0.1 eV, or by 0.3 for an early metal's d and 0.7 for a metal's p."}, "notes": ["Our DFT code projects the states on free atoms' orbitals, made orthogonal by Löwdin's method, and our own script averages over energy, so counts and shares are approximate.", "A shell's centre is the mean energy of the middle 80% of its filled states, over all its element's atoms, and its marks are the means around their 10% and 90% points. Its count includes its share of the bonds, so a formally empty shell has one too.", "Energies are from the Fermi level, and states are counted down to −17 eV. A shell may have gaps between its marks, so its centre is a mean and needn't be a level. Weight in a distant band can pull a mark far out, and the centre too.", "Densities of states are of both spins, and are converged to about 5%, except beside narrow peaks and in dips. Those at the Fermi level are averaged over about 0.1 eV, so beside a steep edge they take in its tail.", "The rest of the states lies in shells that aren't named, such as most elements' outer s, or in no orbital, as between the atoms. Most metals' empty p shells aren't projected on, so their neighbours' counts and shares take in part of that weight.", "The empty d shell of Ca is projected on for the shares, and not for the counts.", "The d shells of Ca and Y are wide enough to take in part of the neighbours' states, so their weight in the filled states and at the Fermi level can be too high."], "structure": {"cell": {"a": 7.984, "b": 11.282, "c": 3.972}, "sites": [["Ca", "2a", 0, 0, 0], ["Ca", "4f", 0.25, 0.25, 0.5], ["Y", "2b", 0.5, 0, 0], ["S", "4h", 0.2548, 0, 0.5], ["S", "4i", 0, 0.2532, 0]], "relaxed_in": "r²SCAN", "starting_structure": "a calculated one from the Alexandria database"}, "values": {"filled_shells": {"Y 4d": {"electrons_per_atom": 2.1, "centre_eV": null, "lower_mark_eV": null, "upper_mark_eV": -0.3}, "S 3p": {"electrons_per_atom": 5.2, "centre_eV": -4.84, "lower_mark_eV": -5.9, "upper_mark_eV": -4.0}}, "states_at_the_fermi_level_per_eV_per_atom": 0.22, "mean_states_per_eV_per_atom_in_ranges_from_the_fermi_level": {"−1.5 to 0 eV": 0.083, "−0.3 to 0 eV": 0.2, "0 to 0.3 eV": 0.29, "0 to 1.5 eV": 0.4}, "shares_at_the_fermi_level_percent": {"Y 4d": 45, "Ca 3d": 40, "S 3p": 7, "the rest": 7}, "states_at_the_fermi_level_per_eV_per_atom_of_its_element": {"Ca 3d": 0.24, "Y 4d": 0.81, "S 3p": 0.032}}, "ground_state": {"method": "r²SCAN", "program": "our DFT code", "energy_above_hull_meV_per_atom": 15, "magnetic_order": "none"}, "notes_on_the_results": {"notes": ["Part of Y 4d lies far down, among the s bands, which pull its lower mark down to −12.5 eV, and can pull its centre too, which comes out at −4.74 eV, so neither is given as a value.", "Within 1.5 eV of the Fermi level the density of states, per eV and atom and averaged over about 0.1 eV, is highest (0.57) at +1.30 eV. Unaveraged, it is under 0.002, as in a gap or a very light band, from about −3.34 to −0.99 eV."]}, "run_times": {"this_property": ["Our DFT code, r²SCAN single point with density of states, 2 runs (8 atoms, 324 k-points, 1,700-point k-mesh for the density of states): 14 s each on 16 vCPUs (AMD EPYC).", "Of these, the runs added for the analysis of the shells (methods run: r²SCAN) used 3.7 vCPU-minutes.", "Of these, the runs added for the analysis of the Fermi level (methods run: r²SCAN) used 3.7 vCPU-minutes.", "A calculation may also rest on runs that weren't added for it."]}}